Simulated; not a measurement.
{"formula": "KCr5S8", "space_group": "C2/m", "property": "altermagnetism and spin splitting", "method": {"name": "r²SCAN", "program": "dft", "known_error": "Its classing of a given order agreed with a second analysis for all 137 antiferromagnets in our tests, so it is as sure as the calculated order and structure."}, "notes": ["These values belong to the calculated collinear order, which may well not be the real one, and another order would have others.", "The remaining notes are on the crystal's structure and ground state.", "r²SCAN can choose the wrong magnetic order, or give one to a crystal that really has none."], "caution": "The crystal's structure or ground state is in some doubt; see the notes after the results.", "values": {"is_altermagnet": false, "largest_spin_moment_within_a_sphere_μB": 2.73}, "structure": {"cell": {"a": 17.772, "b": 3.489, "c": 8.675, "beta": 105.01}, "sites": [["K", "2a", 0, 0, 0], ["Cr", "2d", 0, 0.5, 0.5], ["Cr", "4i", 0.1571, 0, 0.4785], ["Cr", "4i", 0.2051, 0, 0.8327], ["S", "4i", 0.0746, 0, 0.6541], ["S", "4i", 0.2616, 0, 0.345], ["S", "4i", 0.3293, 0, 0.0141], ["S", "4i", 0.4145, 0, 0.675]], "relaxed_in": "r²SCAN", "starting_structure": "a measured one from the Crystallography Open Database"}, "ground_state": {"method": "r²SCAN", "program": "dft", "energy_above_hull_meV_per_atom": 0, "magnetic_order": "antiferromagnetic"}, "notes_on_the_results": {"notes": ["In the calculated order, spins are opposed in all of the Cr2–Cr3 pairs at 2.97 Å and in all of the Cr1–Cr2 pairs at 3.34 Å. An element's sites are numbered as they come in the structure. The real crystal's pattern can be another.", "It isn't an altermagnet, since a translation takes one spin's atoms to the other's, which makes the two spins' bands the same at every k-point. None of the orders that were searched is one.", "The remaining notes are on the crystal's structure and ground state.", "Against the structure on which the magnetic orders were first compared, the lowest one's relaxation strains the crystal by up to 1.4% and shifts atoms by up to 0.09 Å.", "Without a U, the gap in r²SCAN of a compound with moments on an open d shell can be several times too narrow."]}}